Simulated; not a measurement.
{"formula": "LiH", "space_group": "Fm-3m", "property": "an error bar on a formation energy", "method": {"name": "BEEF-vdW's ensemble, starting from the crystal as relaxed in r²SCAN", "program": "VASP 6.6.1", "settings": {"compare": "elements"}, "run_in": "BEEF-vdW", "as_run": ["Energies in BEEF-vdW, by VASP. Each spread is one standard deviation over its ensemble of functionals, with the structures and densities held.", "The crystal was relaxed again in BEEF-vdW, and its volume grew by 1.2%."], "by_quantity": ["formation energy: BEEF-vdW, with its ensemble's spread"], "in_general": "The crystal, its elements and competing phases are relaxed in BEEF-vdW, a trained functional with an ensemble of variants (Wellendorff et al., 2012). Of our 124 nonmagnetic compounds, 65% had a measured enthalpy within one spread. BEEF-vdW's formation enthalpies were 0.18 eV per atom too shallow for insulators, 0.12 for carbides, nitrides and borides, and about right for intermetallics. The spread misses errors that all variants share, as in NiO. VASP gives the energies, their parts, forces and stresses, and ASE makes the ensemble's members from the parts. Our own scripts step the structures to their minima, take differences between phases, and work out the members' spread and shares."}, "notes": ["Energies in BEEF-vdW, by VASP. Each spread is one standard deviation over its ensemble of functionals, with the structures and densities held.", "It wasn't set against any competing phase."], "structure": {"cell": {"a": 4.006}, "sites": [["Li", "4a", 0, 0, 0], ["H", "4b", 0.5, 0.5, 0.5]], "relaxed_in": "r²SCAN", "starting_structure": "a measured one, of the deuterated compound, from the Crystallography Open Database"}, "values": {"formation_energy_in_BEEF-vdW_in_eV_per_atom": -0.426, "spread_of_the_formation_energy_over_BEEF-vdW's_ensemble_in_eV_per_atom": 0.14}, "notes_on_the_results": {"notes": ["The crystal was relaxed again in BEEF-vdW, and its volume grew by 1.2%.", "Formation energy: −0.426 eV per atom, with a spread of 0.140, from bcc Li (space group Im-3m) and H₂ molecules."], "on_the_method": {"uncertainty_of_the_calculation": {"formation energy": "0.14 eV per atom"}}}, "run_times": {"this_calculation": ["VASP, BEEF-vdW single point, 2 runs (2 atoms): 6 s (7×7×7 k-mesh, light settings) and 7 s (11×11×11 k-mesh) on 16 vCPUs (AMD EPYC).", "The learned potential PET-OMat, finite-difference Hessian to precondition DFT's relaxation (2 atoms): 10 s on 4 vCPUs (AMD EPYC).", "VASP, BEEF-vdW relaxation (2 atoms, 7×7×7 k-mesh, 3 steps): 13 s on 16 vCPUs (AMD EPYC).", "VASP, BEEF-vdW single point with its error ensemble, 3 runs: from 8 s (2 atoms, 11×11×11 k-mesh) to 2.4 min (2 atoms, 1 k-point) on 16 vCPUs (AMD EPYC), summing to 2.7 min.", "Together these used 51 vCPU-minutes."]}}